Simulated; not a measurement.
{"formula": "SrYTe2", "space_group": "R-3m", "property": "orbital make-up of the electronic states", "method": {"name": "r²SCAN+rVV10, with Löwdin's projections of the states", "program": "our DFT code", "known_error": "In our tests on 61 crystals, our DFT code and VASP agreed within 0.05 eV on a centre and 1 point on a share nine times in ten, but another choice of orbitals often changes a share by 10 to 60% of itself, and typically moves a centre by 0.1 eV, or by 0.3 for an early metal's d and 0.7 for a metal's p."}, "notes": ["Our DFT code projects the states on free atoms' orbitals, made orthogonal by Löwdin's method, and our own script averages over energy, so counts and shares are approximate.", "A shell's centre is the mean energy of the middle 80% of its filled states, over all its element's atoms, and its marks are the means around their 10% and 90% points. Its count includes its share of the bonds, so a formally empty shell has one too.", "Energies are from the Fermi level, and states are counted down to −17 eV. A shell may have gaps between its marks, so its centre is a mean and needn't be a level. Weight in a distant band can pull a mark far out, and the centre too.", "Densities of states are of both spins, and are converged to about 5%, except beside narrow peaks and in dips. Those at the Fermi level are averaged over about 0.1 eV, so beside a steep edge they take in its tail.", "The rest of the states lies in shells that aren't named, such as most elements' outer s, or in no orbital, as between the atoms. Most metals' empty p shells aren't projected on, so their neighbours' counts and shares take in part of that weight.", "The empty d shell of Sr is projected on for the shares, and not for the counts.", "The d shells of Sr and Y are wide enough to take in part of the neighbours' states, so their weight in the filled states and at the Fermi level can be too high.", "These states are calculated without spin–orbit coupling, which would split Te 5p."], "values": {"filled_shells": {"Y 4d": {"electrons_per_atom": 2.2, "centre_eV": null, "lower_mark_eV": null, "upper_mark_eV": -0.2}, "Te 5s": {"electrons_per_atom": 1.7, "centre_eV": -12.57, "lower_mark_eV": -12.9, "upper_mark_eV": -12.4}, "Te 5p": {"electrons_per_atom": 4.9, "centre_eV": -4.21, "lower_mark_eV": -5.3, "upper_mark_eV": -3.3}}, "states_at_the_fermi_level_per_eV_per_atom": 0.44, "mean_states_per_eV_per_atom_in_ranges_from_the_fermi_level": {"−1.5 to 0 eV": 0.17, "−0.3 to 0 eV": 0.39, "0 to 0.3 eV": 0.47, "0 to 1.5 eV": 0.66}, "shares_at_the_fermi_level_percent": {"Y 4d": 65, "Sr 4d": 20, "Te 5p": 7, "the rest": 7}, "states_at_the_fermi_level_per_eV_per_atom_of_its_element": {"Sr 4d": 0.36, "Y 4d": 1.13, "Te 5s": 0.004, "Te 5p": 0.065}}, "structure": {"cell": {"a": 4.463, "c": 22.451}, "sites": [["Sr", "3a", 0, 0, 0], ["Y", "3b", 0, 0, 0.5], ["Te", "6c", 0, 0, 0.2441]], "relaxed_in": "r²SCAN+rVV10", "starting_structure": "a calculated one from the Alexandria database"}, "ground_state": {"method": "r²SCAN+rVV10", "program": "our DFT code", "energy_above_hull_meV_per_atom": 37, "magnetic_order": "none"}, "notes_on_the_results": {"notes": ["Part of Y 4d lies far down, among the s bands, which pull its lower mark down to −9.2 eV, and can pull its centre too, which comes out at −3.35 eV, so neither is given as a value.", "Within 1.5 eV of the Fermi level the density of states, per eV and atom and averaged over about 0.1 eV, is highest (1.33) at the upper end of that range. Unaveraged, it is under 0.002, as in a gap or a very light band, from about −2.47 to −1.17 eV."]}, "run_times": {"this_property": ["Our DFT code, r²SCAN+rVV10 single point with density of states, 2 runs (4 atoms, 9×9×9 k-mesh, 17×17×17 k-mesh for the density of states): 12 to 13 s each on 16 vCPUs (AMD EPYC).", "Of these, the runs added for the analysis of the shells (methods run: r²SCAN+rVV10) used 3.2 vCPU-minutes.", "Of these, the runs added for the analysis of the Fermi level (methods run: r²SCAN+rVV10) used 3.5 vCPU-minutes.", "A calculation may also rest on runs that weren't added for it."]}}